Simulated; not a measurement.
{"formula": "RaSr3Co4O12", "space_group": "P1", "property": "orbital make-up of the electronic states", "method": {"name": "r²SCAN+U (U = 2.3 eV on Co), with Löwdin's projections of the states", "program": "our DFT code", "known_error": "In our tests on eleven compounds of Cr to Ni, VASP's U, which acts on other orbitals than our DFT code's, gave the d states 1 to 9 points more of the valence edge, in one made the lowest empty state another band's, and moved the d states' centre up by up to 0.4 eV and the anion's p down by up to 0.6 in the five where those were compared, while another choice of orbitals often changes a share by 10 to 60% of itself."}, "notes": ["Our DFT code projects the states on free atoms' orbitals, made orthogonal by Löwdin's method, and our own script averages over energy, so counts and shares are approximate.", "A shell's centre is the mean energy of the middle 80% of its filled states, over all its element's atoms, and its marks are the means around their 10% and 90% points. Its count includes its share of the bonds, so a formally empty shell has one too.", "What a shell has below the lowest energy that is counted, as in the 2s bands of N, O and F, is left out, so its count can be short.", "Energies are from the valence-band top, and states are counted down to −12 eV. A shell may have gaps between its marks, so its centre is a mean and needn't be a level. Weight in a distant band can pull a mark far out, and the centre too.", "The U lowers the filled states of the shell that it acts on and raises the empty ones, so these figures depend on its size.", "The shares of the highest filled and the lowest empty state are means over any states that are degenerate with them. Those within 0.3 eV can differ, since a flatter band nearby can outweigh that state.", "The rest of the states lies in shells that aren't named, such as most elements' outer s, or in no orbital, as between the atoms. Most metals' empty p shells aren't projected on, so their neighbours' counts and shares take in part of that weight.", "The empty d shells of Ra and Sr are projected on for the shares, and not for the counts.", "The d shells of Ra and Sr are wide enough to take in part of the neighbours' states, so their weight in the filled states can be too high.", "The values leave out spin–orbit coupling.", "The remaining notes are on the crystal's structure and ground state.", "Nearly all the compounds of Ra from which the hull is built are copies of like elements' compounds, so a missing competing phase is likelier than usual.", "In our tests on oxides, the gap in r²SCAN with a U missed measured ones by 0.5 eV on average, and was about as often too wide as too narrow.", "r²SCAN+U can choose the wrong magnetic order, or give one to a crystal that really has none.", "With a U, an order of the d orbitals can distort a crystal far more than it really does."], "caution": "The crystal's structure or ground state is in some doubt; see the notes after the results.", "values": {"filled_shells": {"Co 3d": {"electrons_per_atom": 6.9, "centre_eV": -3.34, "lower_mark_eV": -5.6, "upper_mark_eV": -0.6}, "O 2p": {"electrons_per_atom": 5.0, "centre_eV": -2.34, "lower_mark_eV": -4.9, "upper_mark_eV": -0.4}}, "shares_within_0.3_eV_of_the_valence_band_top_percent": {"O 2p": 69, "Co 3d": 27, "Sr 4d": 1, "the rest": 2}, "shares_within_0.3_eV_of_the_conduction_band_bottom_percent": {"Co 3d": 75, "O 2p": 22, "Sr 4d": 1, "Ra 6d": 1, "the rest": 1}, "shares_of_the_highest_filled_state_percent": {"O 2p": 73, "Co 3d": 22, "Sr 4d": 1, "the rest": 4}, "shares_of_the_lowest_empty_state_percent": {"Co 3d": 71, "O 2p": 25, "Sr 4d": 2, "Ra 6d": 1, "the rest": 1}}, "structure": {"cell": {"a": 4.852, "b": 5.535, "c": 9.487, "alpha": 90.03, "beta": 92.03, "gamma": 90}, "sites": [["Ra", "1a", 0, 0, 0], ["Sr", "1a", 0.013, 0.5003, 0.5023], ["Sr", "1a", 0.4889, 0.499, 0.17], ["Sr", "1a", 0.5257, 0.9998, 0.6663], ["Co", "1a", 0.1956, 0.5, 0.8271], ["Co", "1a", 0.3487, 0.0001, 0.343], ["Co", "1a", 0.6953, 0.5, 0.8272], ["Co", "1a", 0.8491, 0.0005, 0.3424], ["O", "1a", 0.0878, 0.2279, 0.2698], ["O", "1a", 0.0989, 0.7725, 0.2703], ["O", "1a", 0.1214, 0.0008, 0.4931], ["O", "1a", 0.4214, 0.5001, 0.678], ["O", "1a", 0.4572, 0.2777, 0.9047], ["O", "1a", 0.457, 0.7223, 0.9049], ["O", "1a", 0.5762, 0.0003, 0.1916], ["O", "1a", 0.6072, 0.2247, 0.4159], ["O", "1a", 0.6168, 0.7764, 0.4163], ["O", "1a", 0.9303, 0.7204, 0.7484], ["O", "1a", 0.9305, 0.2796, 0.7482], ["O", "1a", 0.9669, 0.5001, 0.9782]], "relaxed_in": "r²SCAN+U (U = 2.3 eV on Co)", "starting_structure": "a guess, made by putting other elements into another crystal's structure, with its cell estimated from like compounds, by learned potentials and a fit to DFT's volumes"}, "ground_state": {"method": "r²SCAN+U", "program": "our DFT code", "energy_above_hull_meV_per_atom": 17, "magnetic_order": "antiferromagnetic", "kind_of_order_is_decided_in_this_method": false}, "notes_on_the_results": {"notes": ["The remaining notes are on the crystal's structure and ground state.", "The crystal's structure is within 0.1 Å of space group Pm.", "The crystal's relaxation began in space group Pm with 20 atoms in the primitive cell, and didn't keep that symmetry.", "The magnetic order is undecided, since the lowest states are too close to rank with confidence.", "The electrons with a U may settle in several states, and this is the lowest that a search found in this cell."]}, "run_times": {"this_property": ["Our DFT code, r²SCAN+U single point with density of states, 2 runs (40 atoms, 45 k-points, 432-point k-mesh for the density of states, spin-polarised): 16 to 18 min each on 16 vCPUs (Intel Xeon).", "Of these, the runs added for the analysis of the shells (methods run: r²SCAN+U) used 4.2 vCPU-hours.", "Of these, the runs added for the analysis of the band edges (methods run: r²SCAN+U) used 4.9 vCPU-hours.", "A calculation may also rest on runs that weren't added for it."]}}